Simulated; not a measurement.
{"formula": "Sr4BiPO", "space_group": "I4mm", "property": "relaxed structure and formation energy", "method": {"name": "r²SCAN+rVV10", "program": "dft", "known_error": "On compounds with a large volume per atom in our tests, it missed measured formation enthalpies by 0.06 eV per atom and volumes by 1.7% on average. Its competing phases and elements may have used any of our builds. Put on one zero, their energies agreed within 0.13 meV per atom in nine of ten, but about one magnetic run in fifty ended in another state."}, "notes": ["A learned potential took the relaxation's first steps, and DFT finished it. No distortion of lower symmetry was looked for, except any that an order of spins or orbitals brings, so the crystal may be unstable against one.", "The values with spin–orbit coupling rest on a further run, with no atom moved. All the others leave it out.", "The hull is built from a list of measured and predicted phases of these elements, in the same method. Most of those were relaxed by a learned potential and then loosely by DFT, which in a few left the potential's cell as it was.", "Without spin–orbit coupling, which lowers free atoms of Tl, Pb, Bi and Po, the cohesive energy is too high.", "A label such as Sr1 counts that element's sites, in the structure's order.", "Our list of phases has no other structure of this formula, so none was compared.", "Without spin–orbit coupling, the gap in r²SCAN+rVV10 of a compound of Pb, Bi or Po can be far wider than the real one, as it is in PbTe and Bi₂Te₃.", "With spin–orbit coupling a gap in r²SCAN+rVV10 is usually too narrow, so it needn't be nearer the real one than the gap without."], "values": {"formation_energy_eV_per_atom": -1.772, "energy_above_hull_meV_per_atom": 3, "cohesive_energy_eV_per_atom": 4.16, "band_gap_eV": 1.41, "gap_is_direct": false, "least_direct_gap_eV": 1.43, "density_g_per_cm3": 4.96, "volume_Å3_per_atom": 28.99, "magnetic_order": "none", "formation_energy_with_spin_orbit_eV_per_atom": -1.762, "band_gap_with_spin_orbit_eV": 1.0, "least_direct_gap_with_spin_orbit_eV": 1.02, "dimensions_of_bonding": 3, "is_polar": true, "nearest_neighbours_Å": {"Sr–O": 2.44, "Sr–P": 3.06, "Sr–Bi": 3.36}, "neighbours": {"Sr1": "1 O at 2.44 Å, 1 Bi at 3.36 Å and 4 P at 3.49 Å", "Sr2": "1 P at 3.06 Å and 4 Bi at 3.55 Å", "Sr3": "2 O at 2.45 Å (167° apart), 2 P at 3.23 Å, 4 Sr at 3.44 Å and 2 Bi at 3.50 Å", "Bi": "9 Sr (1 at 3.36, 4 at 3.50 and 4 at 3.55 Å)", "P": "9 Sr (1 at 3.06, 4 at 3.23 and 4 at 3.49 Å)", "O": "5 Sr (1 at 2.44 and 4 at 2.45 Å) [OSr₅ square pyramid]"}, "lowest_mixture_of_other_formulas": [{"formula": "Sr4Bi2O", "space_group": "I4mm", "share_of_atoms": 0.5, "formation_energy_eV_per_atom": -1.739, "structure_is_from": "the Materials Project"}, {"formula": "Sr4P2O", "space_group": "I4/mmm", "share_of_atoms": 0.5, "formation_energy_eV_per_atom": -1.809, "structure_is_from": "the Materials Project"}], "energy_above_that_mixture_meV_per_atom": 3}, "structure": {"cell": {"a": 4.863, "c": 17.161}, "sites": [["Sr", "2a", 0, 0, 0], ["Sr", "2a", 0, 0, 0.3554], ["Sr", "4b", 0, 0.5, 0.1578], ["Bi", "2a", 0, 0, 0.8043], ["P", "2a", 0, 0, 0.5336], ["O", "2a", 0, 0, 0.142]], "relaxed_in": "r²SCAN+rVV10", "before_relaxation": {"source": "a calculated one from the Alexandria database", "space_group": "I4mm", "cell": {"a": 4.918, "c": 17.365}, "sites": [["Sr", "2a", 0, 0, 0], ["Sr", "2a", 0, 0, 0.3577], ["Sr", "4b", 0, 0.5, 0.1574], ["Bi", "2a", 0, 0, 0.8048], ["P", "2a", 0, 0, 0.5344], ["O", "2a", 0, 0, 0.1404]]}}, "notes_on_the_results": {"notes": ["Through its 4 P and 1 O, Sr1 shares faces with 4 Sr, edges with 4 Sr, and corners with 16 Sr (Sr–P–Sr 80 to 161°). Through its 1 P, Sr2 shares corners with 8 Sr (Sr–P–Sr 80 to 131°). Through its 2 P and 2 O, Sr3 shares faces with 2 Sr, edges with 4 Sr, and corners with 10 Sr (Sr–P/O–Sr 98 to 167°). That count leaves out Bi.", "The formation energy is relative to fcc Sr (ferromagnetic in r²SCAN+rVV10, unlike the real metal; the moments lower that metal by about 8 meV per Sr atom), rhombohedral Bi, black P (measured enthalpies usually start from red P or else from white P, which lies higher) and O₂ molecules.", "No moments survive from a start with parallel spins.", "The band gap is indirect, from Γ to the zone-boundary point k = (0, 0, 1). The least direct gap lies at the zone-boundary point k = (0, 0, 1). Here k is in the reciprocal axes of the conventional cell."]}, "run_times": {"relaxation_and_ground_state": ["The learned potential PET-MAD, first guess at the structure, which DFT may not use (7 atoms): 9 s on 4 vCPUs (Intel Xeon).", "r²SCAN+rVV10 single point, 3 runs (7 atoms): from 6 s (32 k-points) to 12 s (75 k-points, spin-polarised) on 4 vCPUs (AMD EPYC), summing to 26 s.", "r²SCAN+rVV10 relaxation (7 atoms, 75 k-points, 5 steps): 10 s on 4 vCPUs (AMD EPYC).", "r²SCAN+rVV10 single point with band energies, 6 runs (7 atoms, 75 k-points): from 7 s (bands at 6 k-points) to 15 s (bands at 50 k-points) on 4 vCPUs (AMD EPYC), summing to 53 s.", "r²SCAN+rVV10+SOC single point with band energies (7 atoms, 32 k-points, bands at 10 k-points): 13 s on 4 vCPUs (AMD EPYC).", "r²SCAN+rVV10+SOC single point with band energies (7 atoms, 32 k-points, with a search for the band edges over many further k-points): 14 s on 16 vCPUs (AMD EPYC).", "Together these used 11 vCPU-minutes."]}}